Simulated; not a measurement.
{"formula": "MgZn7Se8", "space_group": "F-43m", "property": "a dopant's or impurity's charge states, levels and formation energy", "of": {"defect": "Fe on Mg's site"}, "series": ["Guests on Mg's site in MgZn7Se8 (F-43m)", "Fe on Mg's site in different crystals"], "results": {"r²SCAN": {"method": {"name": "r²SCAN supercell at one k-point, searched from several starting structures in PBEsol, corrected for its size, and set against HSE06's band edges, with the energies of the states that are stable or nearly so from a larger supercell of 128 atoms", "program": "VASP 6.6.1 for the supercells and the alignment of the band edges, and our DFT code for the host's permittivities, gap in HSE06 and competing phases, with our own scripts for the search, the relaxations and the size correction", "known_error": "As it's run here, against 45 measured levels of 3d metals on a site (19 in Si or Ge), this method was 0.21 eV off on average, or 17% of the gap (101% at worst), and mostly too high, where guessing mid-gap is 24% off. Any that it didn't find in the gap (8) count as at its edge. That missed our pass mark, since it often mistook the change from one guest to another. As it's run here, 30 levels of 3d metals were 0.19 eV from measured ones on average, or 22% of their mean depth, and mostly too high. Any that it didn't find in the gap (1) count as at its edge. The tests of the method as it's run here weren't blind: the calculation, and our rules for which values count, were refined after results on those cases had been seen, though nothing was fitted to them. With earlier builds and no larger supercell, a blind test passed our mark on 28 levels of Ti to Cu, nearly all in tetrahedral semiconductors, whose depths were 0.18 eV from measured ones on average (21% of the mean depth), though both in gaps of over 3.5 eV were 0.8 eV too high. Formation energies were checked only for 8 interstitial 3d metals in Si, and were 0.43 eV (16%) from measured ones on average, and mostly too low.", "formation_energies": "They are VASP's, all lowered by 0.03 eV, which is our DFT code's difference from it on single points at a charge of 0, each with its own elements. That is because VASP's PAW files here are lighter."}, "values": {"host_band_gap_in_HSE06_eV": 2.5, "stable_charges": [1, 0], "further_charges_may_be_stable": true, "transition_levels": [{"charges": "+1/0", "above_valence_band_eV": 0.91, "below_conduction_band_eV": 1.59}], "formation_energy_with_fermi_level_at_valence_band_top_eV": {"+1": -0.7, "0": 0.2, "-1": 2.73}, "formation_energy_with_fermi_level_in_mid_gap_eV": 0.2, "growth_for_these_energies": {"favours_the_defect": "most", "chemical_potentials_from_elements_at_0_K_eV": {"Fe": 0.0, "Mg": -2.11}, "in_equilibrium_with": ["the phases into which the crystal would decompose, in its place", "solid FeSe from the Materials Project", "solid MgSe from the Materials Project"]}, "unpaired_electrons": {"+1": 5, "0": 4}, "capture_of_a_carrier": {"charge_before": 1, "captures": "electron", "zero_phonon_line_eV": 1.59, "relaxation_energy_eV": 0.22, "mean_phonon_energy_meV": 23, "huang_rhys_factor": 9.5, "classical_barrier_to_nonradiative_capture_eV": 2.1, "emission_peak_if_radiative_eV": 1.37, "emission_width_at_300_K_eV": 0.26}}, "bader_charges": {"method": "Bader's partition of r²SCAN's density in our DFT code, on VASP's structures and spins, in units of e. They are usually much smaller than formal charges.", "by_the_cell's_charge": {"+1": {"guest": 1.13, "atom_that_it_replaces": 1.64, "nearest_neighbours": [{"element": "Se", "count": 4, "mean_charge": -0.82, "in_the_perfect_crystal": -1.04}]}, "0": {"guest": 0.97, "atom_that_it_replaces": 1.64, "nearest_neighbours": [{"element": "Se", "count": 4, "mean_charge": -0.87, "in_the_perfect_crystal": -1.04}]}}}, "second_code": {"method": "Our DFT code repeated the stable states in r²SCAN as single points on VASP's structures and spins, with its own PAW files and its own energies of the elements. It then searched each for a lower electronic state, with the spin free and the atoms held. The structures, the band edges, any change in a larger supercell and any hydrogen-like estimate are taken from the first calculation, so those aren't checked.", "levels_above_valence_band": {"(+1/0)": {"VASP_eV": 0.91, "dft_eV": 0.9, "difference_as_percent_of_the_gap": -0.2}}, "formation_energy_from_the_elements_in_mid_gap": {"VASP_eV": 2.34, "dft_eV": 2.31, "difference_as_percent": -1.2}, "search_by_charge": {"+1": "It found no state more than 0.05 eV lower.", "0": "It found no state more than 0.05 eV lower."}}}, "HSE06": {"method": {"name": "HSE06 supercell at one k-point, with the atoms relaxed from where r²SCAN left them after a search in PBEsol, and corrected for its size, with r²SCAN's changes of energy in a larger supercell of 128 atoms", "program": "Our DFT code, after the semilocal runs in VASP 6.6.1, with our own scripts for the search, the relaxations and the size correction", "known_error": "As it's run here, against 45 measured levels of 3d metals on a site (19 in Si or Ge), this method was 0.18 eV off on average, or 16% of the gap (101% at worst), where guessing mid-gap is 24% off. Any that it didn't find in the gap (7) count as at its edge. That missed our pass mark, since it often mistook the change from one guest to another. As it's run here, 30 levels of 3d metals were 0.18 eV from measured ones on average, or 21% of their mean depth. Any that it didn't find in the gap (5) count as at its edge. The tests of the method as it's run here weren't blind: the calculation, and our rules for which values count, were refined after results on those cases had been seen, though nothing was fitted to them."}, "values": {"host_band_gap_eV": 2.5, "stable_charges": [1, 0], "transition_levels": [{"charges": "+1/0", "above_valence_band_eV": 0.44, "below_conduction_band_eV": 2.06}], "capture_of_a_carrier": {"charge_before": 1, "captures": "electron", "zero_phonon_line_eV": 2.06, "relaxation_energy_eV": 0.27, "mean_phonon_energy_meV": 27, "huang_rhys_factor": 10.1, "classical_barrier_to_nonradiative_capture_eV": 2.95, "emission_peak_if_radiative_eV": 1.79, "emission_width_at_300_K_eV": 0.29}}, "second_code": {"method": "For a random sample, VASP repeated this study in HSE06 with its own PAW files, from the same structures of r²SCAN's, which it relaxed. It shares the host's gap, the step from the supercell's k-point to the valence-band top, the permittivity and r²SCAN's changes in a larger supercell. It tried only the spins that r²SCAN had, and made no search for a lower state.", "levels_above_valence_band": {"(+1/0)": {"dft_eV": 0.44, "VASP_eV": 0.42, "difference_as_percent_of_the_gap": -0.7}}, "formation_energy_from_the_elements_in_mid_gap": {"dft_eV": 1.34, "VASP_eV": 1.34, "difference_as_percent": 0.1}}}, "DD-RSH-CAM": {"method": {"name": "DD-RSH-CAM supercell at one k-point, with the atoms relaxed from where r²SCAN left them after a search in PBEsol, and corrected for its size, with r²SCAN's changes of energy in a larger supercell of 128 atoms", "program": "Our DFT code, after the semilocal runs in VASP 6.6.1, with our own scripts for the search, the relaxations and the size correction", "known_error": "As it's run here, against 42 measured levels of 3d metals on a site (19 in Si or Ge), this method was 0.23 eV off on average, or 19% of the gap (89% at worst), where guessing mid-gap is 24% off. Any that it didn't find in the gap (7) count as at its edge. That missed our pass mark, since it often mistook the change from one guest to another. It gave no value for 3 more. As it's run here, 27 levels of 3d metals were 0.44 eV from measured ones on average, or 51% of their mean depth. We count that as a miss. Any that it didn't find in the gap (7) count as at its edge. It gave no value for 3 more, which may be the harder ones. The tests of the method as it's run here weren't blind: the calculation, and our rules for which values count, were refined after results on those cases had been seen, though nothing was fitted to them."}, "values": {"host_band_gap_eV": 3.2, "stable_charges": [1, 0], "transition_levels": [{"charges": "+1/0", "above_valence_band_eV": 0.73, "below_conduction_band_eV": 2.47}]}, "second_code": {"method": "For a random sample, VASP repeated this study in DD-RSH-CAM with its own PAW files, from the same structures of r²SCAN's, which it relaxed. It shares the host's gap, the step from the supercell's k-point to the valence-band top, the permittivity and r²SCAN's changes in a larger supercell. It tried only the spins that r²SCAN had, and made no search for a lower state."}}}, "formation_energy_from_the_elements_in_mid_gap": {"about": "The guest comes from its element at 0 K, and any atom that it replaces returns to its own, so no compound limits their chemical potentials. The Fermi level is in the middle of HSE06's gap, and each method has its own lowest charge there. The elements have r²SCAN's structures and magnetic orders in each method, but for weak moments and moves worth under 0.05 eV, and any change that r²SCAN found in a larger supercell is added in each. Unless it's noted otherwise, the r²SCAN and rev-vdW-DF2 values are VASP's, shifted by our DFT code's difference from it on single points in r²SCAN. The HSE06 value comes from the same code and supercells as its levels, with no dispersion forces. The rev-vdW-DF2 value comes from single points in VASP on r²SCAN's structures and spins, at each charge within 0.5 eV of the lowest in r²SCAN. HSE06's and rev-vdW-DF2's formation energies haven't been checked against measurements. HSE06's value rests on elemental Fe, and a hybrid is poorly suited to a magnetic metal.", "r²SCAN": {"program": "VASP, shifted towards our DFT code", "charge": 0, "energy_eV": 2.31}, "HSE06": {"program": "our DFT code", "charge": 0, "energy_eV": 1.34, "by_charge_with_fermi_level_at_valence_band_top_eV": {"+1": 0.91, "0": 1.34}}, "rev-vdW-DF2": {"program": "VASP, shifted towards our DFT code", "charge": 0, "energy_eV": 2.62}, "agreement": {"on_the_sign": "they agree", "spread_eV": 1.28, "spread_as_percent_of_the_mean_size": 61}}, "explaining_quantities": {"about": "These are for the first supercell, and the charges that came out stable, except those whose energy is only an estimate. Each functional relaxes from the last one's structure, and stops once it's predicted to gain under 8 meV more (16 in r²SCAN, after its first step), so distances may be a few hundredths of an Å off its own minimum, or still the last one's. One k-point can split bonds that should be equal, by as much as 6% for a soft centre in a narrow gap, and so a splitting of that size doesn't show a real distortion. A guest's move off its site may be false too. Orbitals are Kohn–Sham ones at the supercell's one k-point, which misses the band edges, and count from that functional's own valence-band top with no correction for the cell's charge, so they aren't transition levels. The nearest atoms needn't all be bonded.", "host_band_edges_on_r²SCAN's_structure_with_the_mean_potentials_aligned": {"r²SCAN": {"valence_band_top_eV": 0.0, "conduction_band_bottom_eV": 1.95}, "HSE06": {"valence_band_top_eV": -0.34, "conduction_band_bottom_eV": 2.16}}, "host_static_permittivity_in_r²SCAN_principal_values": [9.2, 9.2, 9.2], "r²SCAN": {"moments_and_shares": "within VASP's atomic spheres", "nearest_atoms_of_the_replaced_atom_Å": {"Se": [2.52, 2.52, 2.52, 2.52]}, "by_charge": {"+1": {"nearest_atoms_Å": {"Se": [2.42, 2.43, 2.43, 2.43]}, "guest_off_its_site_Å": 0.0, "largest_move_of_a_host_atom_Å": 0.11, "the_cell's_moment_μB": 5, "moment_on_the_guest_μB": 3.73, "highest_filled_orbital": {"eV": -0.11, "percent_on_the_guest": 2}, "lowest_empty_orbital": {"eV": 0.87, "percent_on_the_guest": 88}}, "0": {"nearest_atoms_Å": {"Se": [2.46, 2.46, 2.46, 2.46]}, "guest_off_its_site_Å": 0.01, "largest_move_of_a_host_atom_Å": 0.07, "the_cell's_moment_μB": 4, "moment_on_the_guest_μB": 3.44, "highest_filled_orbital": {"eV": 0.9, "percent_on_the_guest": 90}, "lowest_empty_orbital": {"eV": 1.78, "percent_on_the_guest": 91}}}}, "HSE06": {"moments_and_shares": "Hirshfeld's and Voronoi's, in our DFT code", "nearest_atoms_of_the_replaced_atom_Å": {"Se": [2.52, 2.52, 2.52, 2.52]}, "by_charge": {"+1": {"nearest_atoms_Å": {"Se": [2.4, 2.4, 2.41, 2.41]}, "guest_off_its_site_Å": 0.01, "largest_move_of_a_host_atom_Å": 0.13, "the_cell's_moment_μB": 5, "moment_on_the_guest_μB": 3.94, "highest_filled_orbital": {"eV": -0.15, "percent_on_the_guest": 1}, "lowest_empty_orbital": {"eV": 1.79, "percent_on_the_guest": 66}}, "0": {"nearest_atoms_Å": {"Se": [2.47, 2.47, 2.47, 2.47]}, "guest_off_its_site_Å": 0.01, "largest_move_of_a_host_atom_Å": 0.06, "the_cell's_moment_μB": 4, "moment_on_the_guest_μB": 3.61, "highest_filled_orbital": {"eV": -0.06, "percent_on_the_guest": 3}, "lowest_empty_orbital": {"eV": 3.22, "percent_on_the_guest": 77}}}}, "DD-RSH-CAM": {"moments_and_shares": "Hirshfeld's and Voronoi's, in our DFT code", "nearest_atoms_of_the_replaced_atom_Å": {"Se": [2.51, 2.51, 2.51, 2.51]}, "by_charge": {"+1": {"nearest_atoms_Å": {"Se": [2.43, 2.44, 2.44, 2.44]}, "guest_off_its_site_Å": 0.0, "largest_move_of_a_host_atom_Å": 0.08, "the_cell's_moment_μB": 5, "moment_on_the_guest_μB": 4.32, "highest_filled_orbital": {"eV": -0.17, "percent_on_the_guest": 0}, "lowest_empty_orbital": {"eV": 2.94, "percent_on_the_guest": 70}}, "0": {"nearest_atoms_Å": {"Se": [2.49, 2.49, 2.49, 2.49]}, "guest_off_its_site_Å": 0.0, "largest_move_of_a_host_atom_Å": 0.02, "the_cell's_moment_μB": 4, "moment_on_the_guest_μB": 3.78, "highest_filled_orbital": {"eV": -0.09, "percent_on_the_guest": 1}, "lowest_empty_orbital": {"eV": 4.05, "percent_on_the_guest": 1}}}}}, "structure": {"host": {"relaxed_in": "r²SCAN", "relaxed_by": "our DFT code", "cell": {"a": 11.404}, "sites": [["Mg", "4a", 0, 0, 0], ["Zn", "4b", 0.5, 0.5, 0.5], ["Zn", "24g", 0.0001, 0.25, 0.25], ["Se", "16e", 0.128, 0.128, 0.128], ["Se", "16e", 0.6251, 0.6251, 0.6251]], "starting_structure": "an ordered model of a disordered alloy, made by putting other elements into a structure from the Materials Project or the Crystallography Open Database and relaxing it with the learned potential PET-OMat"}, "defect_in_r²SCAN": {"supercell_vectors_Å": [[0.0, 11.404, 0.0], [-11.404, 0.0, 0.0], [0.0, 0.0, 11.404]], "the_16_nearest_atoms_from_the_guest_by_charge_Å": {"+1": [["Se", -1.4, -1.4, 1.4], ["Se", 1.4, 1.4, 1.41], ["Se", -1.41, 1.4, -1.4], ["Se", 1.4, -1.41, -1.4], ["Zn", 0.03, 2.84, -2.85], ["Zn", 2.85, 0.04, -2.85], ["Zn", 2.85, 2.84, -0.03], ["Zn", -0.05, 2.85, 2.86], ["Zn", -0.05, -2.86, -2.84], ["Zn", 2.85, -0.05, 2.86], ["Zn", -2.86, 2.85, 0.05], ["Zn", 2.85, -2.86, 0.05], ["Zn", -2.86, -0.05, -2.85], ["Zn", 0.04, -2.86, 2.85], ["Zn", -2.86, 0.04, 2.86], ["Zn", -2.86, -2.86, -0.04]], "0": [["Se", 1.43, 1.41, 1.42], ["Se", 1.43, -1.42, -1.41], ["Se", -1.45, 1.41, -1.41], ["Se", -1.44, -1.41, 1.42], ["Zn", -0.01, 2.82, -2.82], ["Zn", -0.01, -2.84, -2.82], ["Zn", -0.01, 2.82, 2.84], ["Zn", 2.83, 2.83, 0.0], ["Zn", 2.83, 0.0, -2.83], ["Zn", 0.0, -2.83, 2.84], ["Zn", -2.85, -0.02, -2.83], ["Zn", 2.83, -2.85, 0.02], ["Zn", 2.83, -0.02, 2.85], ["Zn", -2.85, 2.83, 0.02], ["Zn", -2.84, -2.84, 0.0], ["Zn", -2.84, 0.0, 2.85]]}}}, "notes": {"on all the methods": ["Charges from +4 to −2 were calculated, in a supercell of 64 atoms whose images lie 11.4 Å apart. There, at one mean-value k-point, away from Γ, VASP relaxed 45 defect structures with PBEsol, and then, with r²SCAN, the best at each charge that the defect held. A relaxation stops, often at its first step in the second functional, once it is predicted to gain under 4 meV more in the first or 8 meV in the second (16 after its first step), and that gain is counted. One that runs out of steps may have up to 50 meV left. The size correction (after Kumagai and Oba) uses a static permittivity of 9.2. Of the structures in PBEsol, 12 began from random distortions, at charges of +1, 0 and −1. Where PBEsol left other forms near the best there, the lowest few were relaxed in r²SCAN too. That stage found no clearly lower state that is counted.", "An electron that might trap itself beside it wasn't sought.", "Only the nearest neighbours are listed, so longer bonds may be left out.", "Every value leaves out spin–orbit coupling, which in r²SCAN narrows the host's gap by 0.12 eV (6%).", "The host was relaxed with its symmetry kept. On a coarser k-mesh that both codes took, VASP's gap with the supercell's PAW files differs from our DFT code's in HSE06 by −0.019 eV (−0.7%), and in DD-RSH-CAM by −0.023 eV (−0.7%).", "DD-RSH-CAM's share of exact exchange comes from the electronic permittivity in r²SCAN, and wasn't made self-consistent. Fitted to the screening in the random-phase approximation on r²SCAN's bands, its inverse range is 1.22 Å⁻¹.", "The search can still miss a lower structure. In 91 settled defects of a random sample, twelve further random starting structures at each charge that they held lowered the least energy at some Fermi level by over 0.1 eV in 11, in r²SCAN's first supercell. The median of those falls was 0.4 eV (17% of the gap), and the largest 1.9 eV. Counting unstable charges too, 27 of 424 states fell by over 0.1 eV. This record's values include no such further random structures.", "To scale any error here, 0.1 eV is 4% of this crystal's gap in HSE06. The tests and other runs of ours that the methods' notes cite mostly used earlier builds of the programs."], "on r²SCAN": ["Aligned by the mean electrostatic potential, HSE06's valence-band top lies 0.34 eV below r²SCAN's, and its conduction-band bottom 0.20 eV above r²SCAN's, whose gap is 1.95 eV with the supercell's settings. Unless it is said below, a deep level stays put while those edges move, so its depth changes by that edge's shift.", "With r²SCAN, VASP also relaxed the states that are stable or nearly so in a larger supercell, of 128 atoms whose images lie 16.1 Å apart, and corrected them likewise. That changed their energies by +0.03 eV at +1, +0.01 eV at 0 and +0.03 eV at −1. The results include those changes, while the structures and the relaxation that follows a capture are the first cell's. Any other charge takes the change of the nearest one that was repeated. Counting from the valence-band top, the first cell alone gave (+1/0) at 0.93 eV.", "No negative state was found to be stable in the gap (though the crossing (0/−1) lies only 0.03 eV inside the conduction band).", "At a charge of 0, with four unpaired electrons and 94% of the atoms' spin on one Fe, it has 4 Se at 2.46 Å, where Mg had 4 Se at 2.53 Å. At a charge of +1, with five unpaired electrons and 84% of the atoms' spin on one Fe, it has 4 Se at 2.43 Å, where Mg had 4 Se at 2.53 Å.", "These energies put the crystal 8 meV per atom above its competing phases of other formulas, which is within the functional's error, so it is taken as level with them, which narrows the chemical potentials' range or fixes them.", "At a charge of +1 the defect can capture an electron from the conduction-band bottom, which frees 1.59 eV. The atoms then move, by 1.6 amu^½ Å in mass-weighted distance, and give 0.22 eV to phonons, so the emission peaks at 1.37 eV. Of that relaxation, 0.08 eV is the correction for the cell's size, mostly for the ions' polarisation beyond it. The motion and its forces are only those within the cell. By the forces that set off that motion, the phonons' mean energy is 23 meV, and so the Huang–Rhys factor is 9.5. That makes the band 0.17 eV wide at half its height in the cold, and 0.26 eV at 300 K. The two states' parabolas cross 2.1 eV up, which is the classical barrier to capture without light. Any error in HSE06's gap passes into these energies. Stiff modes rule the phonons' mean energy, so the Huang–Rhys factor is a lower bound. This isn't the light of a transition within Fe's own d or f shells, which wasn't calculated. In our tests of an earlier version of this method in GaN, emission peaks were 0.15 to 0.9 eV too low, or 4 to 26% of its gap.", "Where Fe has a partly filled d or f shell, its levels are less sure, since r²SCAN misplaces such a shell. At a charge of +2 a state with four unpaired electrons lay lowest in PBEsol, but had some of its charge in a band. So the one that was kept, with two unpaired electrons, may be an excited state, and that charge more stable than it seems.", "No formation energy is given at a charge of +4, +2 or −2, where the spin that lay lowest in PBEsol had some of its charge in a band, so that the one that was kept may be an excited state.", "With the Fermi level less than 0.70 eV above the valence-band top its energy is below zero, so it would form until it had pushed the Fermi level back.", "HSE06 often makes so wide a gap too narrow, by a few tenths of an eV or, in the widest, by over 2 eV, so levels may lie further from one edge or both than is given, and one just inside the true gap may be missed. The edges' error also passes into the formation energies of charged states, and of those with a shallow or localised carrier.", "The chemical potentials rest on energies at 0 K in r²SCAN, by our DFT code, of the elements, the host and any competing phases, each relaxed within its symmetry and searched for lower magnetic states in small cells. Those phases were picked from lists of known and predicted crystals by earlier calculations and learned potentials' estimates, so one may have been missed. Unmeasured cells that seem to be only the host with a little of the guest weren't counted.", "The formation energy depends only on the difference between the two chemical potentials, and other pairs may give the same."], "on HSE06": ["Our DFT code then relaxed the perfect cell and nine of the defect's structures in HSE06, on the same lattice. The perfect cell's atoms hardly moved. The valence-band top and the gap of 2.50 eV are HSE06's by our DFT code for the crystal's own cell, whose atoms were relaxed likewise, but on a k-mesh and with its symmetry kept. That hardly changed the gap.", "At each structure's end our DFT code searched for a lower electronic state, with the net spin free. The atoms were held in that search, so it can miss a state that is lower only once they have moved. At a charge of −2 it found a state 2.38 eV lower, with a net moment of 2.0 μB, which isn't counted, since a carrier is in a band or a wide orbital there, which gains too much by exchange with itself in so small a cell.", "With r²SCAN, VASP also relaxed the states that are stable or nearly so in a larger supercell, of 128 atoms whose images lie 16.1 Å apart, and corrected them likewise. That changed their energies by +0.03 eV at +1, +0.01 eV at 0 and +0.03 eV at −1. HSE06 wasn't run in that cell, and its energies at those charges are given the same changes. Any other charge takes the change of the nearest one that was repeated.", "As the Fermi level rises through the gap, the defect's charge goes from +1 to 0. (+1/0) lies 0.44 eV above the valence-band top and 2.06 eV below the conduction-band bottom. No negative state was found to be stable in the gap (though the crossing (0/−1) lies only 0.36 eV inside the conduction band).", "Counting from the valence-band top, the study from r²SCAN's energies, in the same gap, has (+1/0) at 0.91 eV.", "At a charge of +1, with five unpaired electrons and 79% of the atoms' spin on one Fe, it has 4 Se at 2.40 Å, where Mg had 4 Se at 2.53 Å.", "In HSE06 some of the charge is in a band at a charge of +4 and +2, so those are left out.", "The defect's own relaxation in HSE06 gained 0.01 eV at +1, 0.01 eV at 0, 0.01 eV at −1 and 0.03 eV at −2.", "At a charge of +1 the defect can capture an electron from the conduction-band bottom, which frees 2.06 eV. The atoms then move, by 1.6 amu^½ Å in mass-weighted distance, and give 0.27 eV to phonons, so the emission peaks at 1.79 eV. Of that relaxation, 0.09 eV is the correction for the cell's size, mostly for the ions' polarisation beyond it. The motion and its forces are only those within the cell. By the forces that set off that motion, the phonons' mean energy is 27 meV, and so the Huang–Rhys factor is 10. That makes the band 0.20 eV wide at half its height in the cold, and 0.29 eV at 300 K. The two states' parabolas cross 3.0 eV up, which is the classical barrier to capture without light. Any error in HSE06's gap passes into these energies. Stiff modes rule the phonons' mean energy, so the Huang–Rhys factor is a lower bound. This isn't the light of a transition within Fe's own d or f shells, which wasn't calculated. This hybrid's light, as it's calculated here, wasn't checked against measurement.", "Where Fe has a partly filled d or f shell, its levels are less sure, since its starting structures and spins come from semilocal functionals, and a hybrid too can misplace such a shell.", "HSE06 often makes so wide a gap too narrow, by a few tenths of an eV or, in the widest, by over 2 eV, so levels may lie further from one edge or both than is given, and one just inside the true gap may be missed."], "on DD-RSH-CAM": ["Our DFT code then relaxed the perfect cell and nine of the defect's structures in DD-RSH-CAM, on the same lattice. The perfect cell's atoms moved by up to 0.01 Å, which gained 0.02 eV, and the defect's structures were given the same moves beforehand. The valence-band top and the gap of 3.20 eV are DD-RSH-CAM's by our DFT code for the crystal's own cell, whose atoms were relaxed likewise, but on a k-mesh and with its symmetry kept. That hardly changed the gap. DD-RSH-CAM's share of exact exchange falls from 100% at short range to 16% at long range, which is the inverse of the crystal's electronic permittivity, and is half way between at 0.4 Å.", "At each structure's end our DFT code searched for a lower electronic state, with the net spin free. The atoms were held in that search, so it can miss a state that is lower only once they have moved. At a charge of −1 it found a state 0.09 eV lower, with a net moment of 3.0 μB, which isn't counted, since a carrier is in a band or a wide orbital there, which gains too much by exchange with itself in so small a cell.", "With r²SCAN, VASP also relaxed the states that are stable or nearly so in a larger supercell, of 128 atoms whose images lie 16.1 Å apart, and corrected them likewise. That changed their energies by +0.03 eV at +1, +0.01 eV at 0 and +0.03 eV at −1. DD-RSH-CAM wasn't run in that cell, and its energies at those charges are given the same changes. Any other charge takes the change of the nearest one that was repeated.", "No negative state was found to be stable in the gap.", "Counting from the valence-band top, the study from r²SCAN's energies, in HSE06's gap of 2.5 eV, has (+1/0) at 0.91 eV. That puts (+1/0) 1.59 eV below HSE06's conduction-band bottom.", "At a charge of 0, with four unpaired electrons and 95% of the atoms' spin on one Fe, it has 4 Se at 2.49 Å, where Mg had 4 Se at 2.52 Å. At a charge of +1, with five unpaired electrons and 86% of the atoms' spin on one Fe, it has 4 Se at 2.44 Å, where Mg had 4 Se at 2.52 Å.", "In DD-RSH-CAM some of the charge is in a band at a charge of +4, +2 and −2, so those are left out.", "The defect's own relaxation in DD-RSH-CAM gained 0.01 eV at +1, 0.04 eV at 0 and 0.04 eV at −1.", "Of that relaxation, 0.09 eV is the correction for the cell's size, mostly for the ions' polarisation beyond it. The motion and its forces are only those within the cell. By the forces that set off that motion, the phonons' mean energy is 27 meV, and so the Huang–Rhys factor is 10. That makes the band 0.21 eV wide at half its height in the cold, and 0.30 eV at 300 K. The two states' parabolas cross 4.2 eV up, which is the classical barrier to capture without light. Any error in DD-RSH-CAM's gap passes into these energies. Stiff modes rule the phonons' mean energy, so the Huang–Rhys factor is a lower bound. This isn't the light of a transition within Fe's own d or f shells, which wasn't calculated. This hybrid's light, as it's calculated here, wasn't checked against measurement.", "Where Fe has a partly filled d or f shell, its levels are less sure, since its starting structures and spins come from semilocal functionals, and a hybrid too can misplace such a shell."]}, "run_times": ["HSE06 single point, with a search for lower states, in our DFT code, 2 runs (64 atoms): 665 to 858 s each on 8 vCPUs (AMD EPYC, Intel Xeon).", "HSE06 relaxation, with a search for lower states, in our DFT code, 10 runs (64 atoms): 282 to 1,715 s each on 8 vCPUs (AMD EPYC, Intel Xeon).", "HSE06 band edges of the host in our DFT code, 2 runs (16 atoms): 51 to 56 s each on 16 vCPUs (AMD EPYC, Intel Xeon).", "HSE06 relaxation of the host's own cell in our DFT code (16 atoms): 105 s on 8 vCPUs (Intel Xeon).", "DD-RSH-CAM single point, with a search for lower states, in our DFT code, 2 runs (64 atoms): 967 to 4,328 s each on 8 vCPUs (Intel Xeon).", "DD-RSH-CAM relaxation, with a search for lower states, in our DFT code, 10 runs (64 atoms): 1,229 to 12,116 s each on 8 vCPUs (AMD EPYC, Intel Xeon).", "DD-RSH-CAM band edges of the host in our DFT code, 2 runs (16 atoms): 73 to 107 s each on 16 vCPUs (AMD EPYC).", "DD-RSH-CAM relaxation of the host's own cell in our DFT code (16 atoms): 224 s on 8 vCPUs (Intel Xeon).", "HSE06 single point of a reference in our DFT code, 2 runs (1 to 2 atoms): 15 to 43 s each on 8 vCPUs (AMD EPYC).", "r²SCAN single point, with a search for lower states, in our DFT code, 3 runs (64 atoms): 223 to 834 s each on 8 vCPUs (Intel Xeon).", "r²SCAN single point of a reference in our DFT code, 2 runs (1 to 2 atoms): 3 to 4 s each on 8 vCPUs (AMD EPYC)."]}